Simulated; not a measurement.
{"formula": "TiNbRu2", "space_group": "Fm-3m", "property": "relaxed structure and formation energy", "method": {"name": "r²SCAN", "program": "dft", "known_error": "On alloys and other crystals with few anions or none in our tests, it missed measured formation enthalpies by 0.05 eV per atom and volumes by 1.5% on average. Its competing phases and elements may have used any of our builds. Put on one zero, their energies agreed within 0.13 meV per atom in nine of ten, but about one magnetic run in fifty ended in another state."}, "notes": ["A learned potential took the relaxation's first steps, and DFT finished it. No distortion of lower symmetry was looked for, except any that an order of spins or orbitals brings, so the crystal may be unstable against one.", "The hull is built from a list of measured and predicted phases of these elements, in the same method. Most of those were relaxed by a learned potential and then loosely by DFT, which in a few left the potential's cell as it was.", "In our tests the cohesive energies of 22 transition metals missed by 0.4 eV per atom on average, and a compound carries its elements' errors in proportion.", "The states at the Fermi level are averaged over about 0.1 eV.", "The formation energy is relative to ω-Ti (lower in r²SCAN than its usual form), bcc Nb and hcp Ru.", "Our list of phases has no other structure of this formula, so none was compared.", "The relaxed crystal is itself among the listed phases, one from the Materials Project."], "structure": {"cell": {"a": 6.229}, "sites": [["Ti", "4a", 0, 0, 0], ["Nb", "4b", 0.5, 0.5, 0.5], ["Ru", "8c", 0.25, 0.25, 0.25]], "relaxed_in": "r²SCAN", "before_relaxation": {"source": "a calculated one from the Materials Project", "space_group": "Fm-3m", "cell": {"a": 6.251}, "sites": [["Ti", "4a", 0, 0, 0], ["Nb", "4b", 0.5, 0.5, 0.5], ["Ru", "8c", 0.25, 0.25, 0.25]]}}, "values": {"formation_energy_eV_per_atom": -0.531, "energy_above_hull_meV_per_atom": 43, "cohesive_energy_eV_per_atom": 6.46, "band_gap_eV": 0.0, "states_at_fermi_level_per_eV_per_atom": 0.84, "unenhanced_sommerfeld_coefficient_mJ_per_K2_per_mol_of_atoms": 1.97, "density_g_per_cm3": 9.42, "volume_Å3_per_atom": 15.11, "magnetic_order": "none", "dimensions_of_bonding": 3, "is_polar": false, "nearest_neighbours_Å": {"Nb–Ru": 2.7, "Ti–Ru": 2.7}, "neighbours": {"Ti": "8 Ru at 2.70 Å and 6 Nb at 3.11 Å", "Nb": "8 Ru at 2.70 Å and 6 Ti at 3.11 Å", "Ru": "4 Nb at 2.70 Å, 4 Ti at 2.70 Å and 6 Ru at 3.11 Å"}, "lowest_mixture_of_other_formulas": [{"formula": "NbRu", "space_group": "Immm", "share_of_atoms": 0.5, "formation_energy_eV_per_atom": -0.309, "structure_is_by_analogy": true}, {"formula": "TiRu", "space_group": "Pm-3m", "share_of_atoms": 0.5, "formation_energy_eV_per_atom": -0.839, "structure_is_from": "the Materials Project"}], "energy_above_that_mixture_meV_per_atom": 43}, "notes_on_the_results": {"notes": ["No lower state came from starting with parallel or opposed spins. The first, coarse run had moments, which died in the relaxation."]}, "run_times": {"relaxation_and_ground_state": ["The learned potential PET-MAD, first guess at the structure, which DFT may not use (4 atoms): 16 s on 4 vCPUs (Intel Xeon).", "r²SCAN single point, 12 runs: from 6 s (4 atoms, 5×5×5 k-mesh, spin-polarised) to 12 s (8 atoms, 256 k-points, spin-polarised, light settings) on 4 vCPUs (Intel Xeon), summing to 97 s.", "r²SCAN relaxation, 3 runs (4 atoms): from 11 s (9×9×9 k-mesh, spin-polarised, 4 steps) to 20 s (15×15×15 k-mesh, 4 steps) on 4 vCPUs (Intel Xeon), summing to 45 s.", "r²SCAN single point with band energies (4 atoms, 9×9×9 k-mesh, bands at 132 k-points): 7 s on 4 vCPUs (Intel Xeon).", "Together these used 11 vCPU-minutes."]}}